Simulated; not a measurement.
{"formula": "NaRuO3", "space_group": "R-3", "property": "effective masses", "method": {"name": "r²SCAN without spin–orbit coupling or phonons, as the bare bands' conductivity masses, averaged over each edge's carriers at 300 K", "program": "The DFT code and BoltzTraP2 26.3.1"}, "notes": ["A carrier's mass is the harmonic mean over directions.", "The distance to the next band is the least at one k-point, among the states within 0.1 eV of the edge.", "The moments are held in their order, which a real crystal may have lost at 300 K. Another order, even of nearly the same energy, can halve or double a heavy mass.", "Values are capped at 50 mₑ. A heavier mass is only rough, and the interpolation's noise can make it far too light.", "The remaining notes are on the crystal's structure and ground state.", "r²SCAN can choose the wrong magnetic order, or give one to a crystal that really has none."], "caution": "Some of these results are doubtful; see the notes after them.", "structure": {"cell": {"a": 5.243, "c": 15.451}, "sites": [["Na", "6c", 0, 0, 0.1393], ["Ru", "6c", 0, 0, 0.3376], ["O", "18f", 0.0077, 0.3874, 0.9313]], "relaxed_in": "r²SCAN", "starting_structure": "a calculated one from the Open Quantum Materials Database"}, "values": {"electron_mass_mₑ": 11, "electron_masses_by_direction_mₑ": {"in the ab plane": "over 50", "along c": 4.0}, "electron_density_of_states_mass_mₑ": 17, "effective_density_of_conduction_states_at_300_K_per_cm3": 1.7e+21, "distance_to_the_next_conduction_band_of_its_spin_eV": 0.02, "hole_mass_mₑ": 1.6, "hole_masses_by_direction_mₑ": {"in the ab plane": 1.1, "along c": "over 50"}, "hole_density_of_states_mass_mₑ": 4.6, "effective_density_of_valence_states_at_300_K_per_cm3": 2.5e+20, "distance_to_the_next_valence_band_of_its_spin_eV": 0.04}, "ground_state": {"method": "r²SCAN", "program": "dft", "energy_above_hull_meV_per_atom": 0, "magnetic_order": "antiferromagnetic"}, "notes_on_the_results": {"notes": ["Electrons: 59 mₑ in the ab plane and 4.04 along c, with a harmonic mean of 10.7. Their density-of-states mass, with all bands and valleys, is 16.6 mₑ. At the edge's own wavevector, the next band of its spin lies 0.21 eV higher. Among the states within 0.1 eV of the edge, that vertical distance falls to about 0.02 eV.", "Holes: 1.10 mₑ in the ab plane and 100 along c, with a harmonic mean of 1.65. Their density-of-states mass, with all bands and valleys, is 4.57 mₑ. At the edge's own wavevector, the next band of its spin lies 0.06 eV lower. Among the states within 0.1 eV of the edge, that vertical distance falls to about 0.04 eV.", "The gap of these bands, 0.99 eV, is well under HSE06's, 2.28, so their edges may be other states than the real ones, or have other shapes.", "The magnetic cell is twice as large as the crystal's primitive cell. That folds the bands, so the next band can be the same one, brought from another wavevector.", "The remaining notes are on the crystal's structure and ground state.", "Without a U, the gap in r²SCAN of a compound with moments on an open d shell can be several times too narrow.", "The ground state leaves out spin–orbit coupling, which is strong on Ru, and can change or remove the moments, and with them the order and any gap."], "on_the_method": {"known_error": "We have no test on magnets or on bands as narrow as its electrons', whose masses depend strongly on the functional, and whose real carriers often hop as small polarons."}}, "run_times": {"this_property": ["r²SCAN single point with band energies, 6 runs (20 atoms, 196 k-points, spin-polarised): from 6 s (bands at 1 k-point) to 69 s (bands at 253 k-points) on 16 vCPUs, summing to 3.9 min.", "BoltzTraP2, band interpolation and Boltzmann transport (20 atoms, 20 bands, 547 irreducible k-points): 12 s on 4 vCPUs (Intel Xeon).", "Together these used 63 vCPU-minutes."]}}